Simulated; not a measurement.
{"formula": "C15H24N2O4", "space_group": "P1", "property": "electric field gradients and quadrupole couplings", "method": {"name": "r²SCAN+rVV10", "program": "dft", "known_error": "In our tests on 74 crystals, 83 quadrupole couplings of various elements lay typically 10% from the measured ones, and within 25% four times in five, though small ones can be far off."}, "notes": ["The gradients are for atoms at rest. Vzz is the tensor's principal value of largest size. A coupling is the size of eQVzz/h, for the isotope's tabulated quadrupole moment Q (Stone, IAEA, INDC(NDS)-0833, 2021). A site's number counts its element's sites in the structure's order.", "Our tests had no ²H, and no ¹⁴N in a molecule. Where water or a CH₃, NH₃ or NH₄ group turns, a measured coupling is an average, and can be far smaller.", "The remaining notes are on the crystal's structure and ground state.", "In a crystal of molecules, the gap in r²SCAN+rVV10 was typically 35 to 45% narrower than by G₀W₀ in our tests."], "caution": "Some of these results are doubtful; see the notes after them.", "values": {"sites": {"C1": {"Vzz_1e21_V_per_m2": 2.75, "asymmetry": 0.23}, "C2": {"Vzz_1e21_V_per_m2": 0.35, "asymmetry": 0.42}, "C3": {"Vzz_1e21_V_per_m2": -0.74, "asymmetry": 0.79}, "C4": {"Vzz_1e21_V_per_m2": 1.0, "asymmetry": 0.93}, "C5": {"Vzz_1e21_V_per_m2": 0.58, "asymmetry": 0.59}, "C6": {"Vzz_1e21_V_per_m2": 2.84, "asymmetry": 0.18}, "C7": {"Vzz_1e21_V_per_m2": 2.79, "asymmetry": 0.21}, "C8": {"Vzz_1e21_V_per_m2": 2.75, "asymmetry": 0.16}, "C9": {"Vzz_1e21_V_per_m2": 1.0, "asymmetry": 0.42}, "C10": {"Vzz_1e21_V_per_m2": 3.33, "asymmetry": 0.06}, "C11": {"Vzz_1e21_V_per_m2": 3.77, "asymmetry": 0.2}, "C12": {"Vzz_1e21_V_per_m2": 2.98, "asymmetry": 0.13}, "C13": {"Vzz_1e21_V_per_m2": 2.77, "asymmetry": 0.42}, "C14": {"Vzz_1e21_V_per_m2": 3.72, "asymmetry": 0.18}, "C15": {"Vzz_1e21_V_per_m2": 3.26, "asymmetry": 0.14}, "H1": {"Vzz_1e21_V_per_m2": 2.75, "asymmetry": 0.02, "isotope": "2H", "quadrupole_coupling_size_MHz": 0.19, "highest_NQR_line_MHz": 0.144}, "H2": {"Vzz_1e21_V_per_m2": 2.69, "asymmetry": 0.04, "isotope": "2H", "quadrupole_coupling_size_MHz": 0.186, "highest_NQR_line_MHz": 0.141}, "H3": {"Vzz_1e21_V_per_m2": 2.66, "asymmetry": 0.04, "isotope": "2H", "quadrupole_coupling_size_MHz": 0.184, "highest_NQR_line_MHz": 0.14}, "H4": {"Vzz_1e21_V_per_m2": 2.66, "asymmetry": 0.01, "isotope": "2H", "quadrupole_coupling_size_MHz": 0.184, "highest_NQR_line_MHz": 0.138}, "H5": {"Vzz_1e21_V_per_m2": 2.91, "asymmetry": 0.07, "isotope": "2H", "quadrupole_coupling_size_MHz": 0.201, "highest_NQR_line_MHz": 0.154}, "H6": {"Vzz_1e21_V_per_m2": 1.92, "asymmetry": 0.03, "isotope": "2H", "quadrupole_coupling_size_MHz": 0.133, "highest_NQR_line_MHz": 0.101}, "H7": {"Vzz_1e21_V_per_m2": 2.83, "asymmetry": 0.02, "isotope": "2H", "quadrupole_coupling_size_MHz": 0.195, "highest_NQR_line_MHz": 0.147}, "H8": {"Vzz_1e21_V_per_m2": 2.64, "asymmetry": 0.04, "isotope": "2H", "quadrupole_coupling_size_MHz": 0.183, "highest_NQR_line_MHz": 0.139}, "H9": {"Vzz_1e21_V_per_m2": 2.47, "asymmetry": 0.04, "isotope": "2H", "quadrupole_coupling_size_MHz": 0.171, "highest_NQR_line_MHz": 0.13}, "H10": {"Vzz_1e21_V_per_m2": 2.73, "asymmetry": 0.03, "isotope": "2H", "quadrupole_coupling_size_MHz": 0.189, "highest_NQR_line_MHz": 0.143}, "H11": {"Vzz_1e21_V_per_m2": 2.43, "asymmetry": 0.04, "isotope": "2H", "quadrupole_coupling_size_MHz": 0.168, "highest_NQR_line_MHz": 0.128}, "H12": {"Vzz_1e21_V_per_m2": 2.93, "asymmetry": 0.07, "isotope": "2H", "quadrupole_coupling_size_MHz": 0.202, "highest_NQR_line_MHz": 0.155}, "H13": {"Vzz_1e21_V_per_m2": 2.82, "asymmetry": 0.02, "isotope": "2H", "quadrupole_coupling_size_MHz": 0.195, "highest_NQR_line_MHz": 0.147}, "H14": {"Vzz_1e21_V_per_m2": 2.05, "asymmetry": 0.04, "isotope": "2H", "quadrupole_coupling_size_MHz": 0.141, "highest_NQR_line_MHz": 0.107}, "H15": {"Vzz_1e21_V_per_m2": 2.9, "asymmetry": 0.07, "isotope": "2H", "quadrupole_coupling_size_MHz": 0.2, "highest_NQR_line_MHz": 0.154}, "H16": {"Vzz_1e21_V_per_m2": 2.73, "asymmetry": 0.01, "isotope": "2H", "quadrupole_coupling_size_MHz": 0.189, "highest_NQR_line_MHz": 0.142}, "H17": {"Vzz_1e21_V_per_m2": 2.76, "asymmetry": 0.03, "isotope": "2H", "quadrupole_coupling_size_MHz": 0.191, "highest_NQR_line_MHz": 0.144}, "H18": {"Vzz_1e21_V_per_m2": 2.83, "asymmetry": 0.08, "isotope": "2H", "quadrupole_coupling_size_MHz": 0.196, "highest_NQR_line_MHz": 0.15}, "H19": {"Vzz_1e21_V_per_m2": 2.62, "asymmetry": 0.05, "isotope": "2H", "quadrupole_coupling_size_MHz": 0.181, "highest_NQR_line_MHz": 0.138}, "H20": {"Vzz_1e21_V_per_m2": 2.65, "asymmetry": 0.07, "isotope": "2H", "quadrupole_coupling_size_MHz": 0.183, "highest_NQR_line_MHz": 0.141}, "H21": {"Vzz_1e21_V_per_m2": 2.84, "asymmetry": 0.02, "isotope": "2H", "quadrupole_coupling_size_MHz": 0.196, "highest_NQR_line_MHz": 0.148}, "H22": {"Vzz_1e21_V_per_m2": 2.8, "asymmetry": 0.02, "isotope": "2H", "quadrupole_coupling_size_MHz": 0.194, "highest_NQR_line_MHz": 0.146}, "H23": {"Vzz_1e21_V_per_m2": 2.89, "asymmetry": 0.07, "isotope": "2H", "quadrupole_coupling_size_MHz": 0.2, "highest_NQR_line_MHz": 0.153}, "H24": {"Vzz_1e21_V_per_m2": 2.68, "asymmetry": 0.09, "isotope": "2H", "quadrupole_coupling_size_MHz": 0.185, "highest_NQR_line_MHz": 0.143}, "O1": {"Vzz_1e21_V_per_m2": -12.3, "asymmetry": 0.53, "isotope": "17O", "quadrupole_coupling_size_MHz": 7.59, "highest_NQR_line_MHz": 2.17}, "O2": {"Vzz_1e21_V_per_m2": -12.5, "asymmetry": 0.5, "isotope": "17O", "quadrupole_coupling_size_MHz": 7.74, "highest_NQR_line_MHz": 2.22}, "O3": {"Vzz_1e21_V_per_m2": -12.9, "asymmetry": 0.5, "isotope": "17O", "quadrupole_coupling_size_MHz": 7.97, "highest_NQR_line_MHz": 2.29}, "O4": {"Vzz_1e21_V_per_m2": -12.6, "asymmetry": 0.56, "isotope": "17O", "quadrupole_coupling_size_MHz": 7.8, "highest_NQR_line_MHz": 2.22}, "N1": {"Vzz_1e21_V_per_m2": 2.64, "asymmetry": 0.48, "Vzz_axis": "towards a neighbouring C", "isotope": "14N", "quadrupole_coupling_size_MHz": 1.31, "highest_NQR_line_MHz": 1.14}, "N2": {"Vzz_1e21_V_per_m2": 2.52, "asymmetry": 0.43, "Vzz_axis": "towards a neighbouring C", "isotope": "14N", "quadrupole_coupling_size_MHz": 1.24, "highest_NQR_line_MHz": 1.07}}}, "structure": {"cell": {"a": 5.097, "b": 5.411, "c": 13.987, "alpha": 86.77, "beta": 81.59, "gamma": 70.17}, "sites": [["C", "1a", 0, 0, 0], ["C", "1a", -0.0895, 0.517, 0.7204], ["C", "1a", -0.0625, 0.6435, 0.6213], ["C", "1a", 0.0676, 0.2953, 0.1187], ["C", "1a", 0.4405, 0.9683, 0.6366], ["C", "1a", 0.5417, 0.3941, 0.9417], ["C", "1a", 0.6327, 0.1486, 0.8987], ["C", "1a", 0.6781, 0.4419, 0.0141], ["C", "1a", 0.6597, 0.7404, 0.579], ["C", "1a", 0.7087, 0.8125, 0.4713], ["C", "1a", 0.7145, 0.0934, 0.4557], ["C", "1a", 0.863, 0.9511, 0.9281], ["C", "1a", 0.9105, 0.2452, 0.0436], ["C", "1a", 0.9305, 0.9824, 0.2429], ["C", "1a", 0.9467, 0.2594, 0.2235], ["H", "1a", 0.0109, 0.8098, 0.6255], ["H", "1a", 0.0701, 0.497, 0.112], ["H", "1a", 0.095, 0.501, 0.5716], ["H", "1a", 0.0821, 0.2697, 0.3572], ["H", "1a", 0.1807, 0.8475, 0.023], ["H", "1a", 0.1363, 0.5034, 0.2771], ["H", "1a", 0.1102, 0.4524, 0.7501], ["H", "1a", 0.2865, 0.1636, 0.1075], ["H", "1a", 0.3439, 0.1835, 0.2651], ["H", "1a", 0.2557, 1.0591, 0.6], ["H", "1a", 0.2878, 0.9023, 0.4458], ["H", "1a", 0.3645, 0.5489, 0.9178], ["H", "1a", 0.3692, 0.9039, 0.708], ["H", "1a", 0.493, 0.5814, 0.4262], ["H", "1a", 0.5249, 0.1123, 0.8425], ["H", "1a", 0.5269, 0.82, 0.3473], ["H", "1a", 0.5306, 0.1209, 0.6464], ["H", "1a", 0.6085, 0.6337, 0.0476], ["H", "1a", 0.5807, 0.5746, 0.5809], ["H", "1a", 0.7381, 0.4058, 0.2411], ["H", "1a", 0.7539, 0.6517, 0.7723], ["H", "1a", 0.8472, 0.3443, 0.7168], ["H", "1a", 0.9342, 0.7589, 0.8953], ["H", "1a", 0.9102, 0.6764, 0.4388], ["O", "1a", 0.1512, 0.8076, 0.2634], ["O", "1a", 0.4978, 0.2655, 0.4317], ["O", "1a", 0.7015, 0.9495, 0.2359], ["O", "1a", 0.9369, 0.1321, 0.4691], ["N", "1a", 0.1386, 0.3071, 0.2852], ["N", "1a", 0.4885, 0.7775, 0.4199]], "relaxed_in": "r²SCAN+rVV10", "starting_structure": "a measured one from the Crystallography Open Database"}, "ground_state": {"method": "r²SCAN+rVV10", "program": "dft", "energy_above_hull_meV_per_atom": 94, "magnetic_order": "none"}, "notes_on_the_results": {"notes": ["By Löwdin's projections, N1's p orbital along the axis of Vzz holds 1.26 electrons, and the two across it 1.42 each on average; N2's p orbital along the axis of Vzz holds 1.26 electrons, and the two across it 1.42 each on average. These counts move charge from anions to cations, so they compare only between sites with like neighbours, and to about 0.03 electron. In our tests an imbalance of under 0.2 electron followed the gradient poorly.", "Where the asymmetry is near 1, Vzz's sign and axis say little.", "The remaining notes are on the crystal's structure and ground state.", "The crystal's relaxation moved far from the starting structure.", "Its volume ends 7% smaller than in the measured structure from which it began. The calculation leaves out thermal and zero-point expansion."]}, "run_times": {"this_property": ["r²SCAN+rVV10 single point with electric field gradients (45 atoms, 140 k-points): 26 s on 16 vCPUs (AMD EPYC).", "r²SCAN+rVV10 single point (45 atoms, 140 k-points): 37 s on 16 vCPUs (AMD EPYC).", "Together these used 17 vCPU-minutes."]}}